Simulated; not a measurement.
{"formula": "KAlTe2", "space_group": "I4/mcm", "property": "phonon spectrum", "method": {"name": "harmonic phonons by finite displacements in r²SCAN+rVV10", "program": "The DFT code for the forces and phonopy 4.13 for the interpolation, with our own scripts for the force constants and sums", "known_error": "In our tests of r²SCAN on insulators without moments, the highest optical frequency at Γ, without any longitudinal shift, was typically 1.3% from the measured one (91 crystals) and the entropy at 298 K 1.2% (62), with nine in ten within about 6 and 4%, but one soft polar mode was 30% too low."}, "notes": ["The force constants are from frozen waves at 4 distinct wavevectors, on a superlattice that is at least 13 Å across.", "The LO–TO splitting is from Born charges and ε∞ found by perturbation theory with r²SCAN.", "The sums over the modes are given whether or not the crystal survives to each temperature, and leave out anharmonicity and thermal expansion.", "An instability between the calculated wavevectors could be missed, as could a weak one to a uniform strain.", "The Debye temperature is that of a Debye spectrum with the same mean frequency, and can lie far from the usual one, which rests on the sound waves.", "The dispersion's lines are in the reciprocal axes of the conventional cell, and run from Γ up to the wave that doubles the primitive cell. A point with * is interpolated, which is least sure for the lowest branches, and can make a real mode imaginary. At ζ = 0 the longitudinal modes have their shift for that direction.", "Wavevectors q are in the reciprocal axes of the conventional cell. After ≡ comes the shortest equivalent one.", "The values leave out spin–orbit coupling.", "The remaining notes are on the crystal's structure and ground state.", "The gap in r²SCAN+rVV10 is typically 20 to 30% too narrow, by our tests.", "With spin–orbit coupling a gap in r²SCAN+rVV10 is usually too narrow, so it needn't be nearer the real one than the gap without."], "structure": {"cell": {"a": 8.559, "c": 6.927}, "sites": [["K", "4a", 0, 0, 0.25], ["Al", "4b", 0, 0.5, 0.25], ["Te", "8h", 0.1654, 0.6654, 0]], "relaxed_in": "r²SCAN+rVV10", "starting_structure": "a calculated one from the Materials Project"}, "values": {"has_imaginary_modes": false, "highest_frequency_cm-1": 361, "optical_frequencies_at_gamma_cm-1": [62, 74, 74, 77, 77, 77, 86, 101, 101, 114, 120, 120, 123, 144, 146, 253, 253, 283, 305, 305, 345], "frequencies_at_zone_boundary_cm-1": {"q = (1/2, 1/2, 0)": [40, 40, 47, 55, 67, 70, 85, 86, 87, 87, 88, 92, 110, 120, 122, 130, 146, 147, 253, 253, 283, 308, 323, 354], "q = (0, 0, 1) ≡ (1, 0, 0)": [50, 50, 53, 59, 78, 78, 80, 84, 84, 84, 92, 92, 109, 111, 111, 128, 144, 149, 254, 254, 283, 326, 326, 361], "q = (1/2, 0, 1/2)": [51, 51, 58, 58, 65, 65, 76, 76, 88, 88, 107, 107, 111, 111, 120, 120, 140, 140, 256, 256, 316, 316, 331, 331]}, "dispersion_cm-1": {"(ζ, 0, 0)": {"ζ = 0": [0, 0, 0, 62, 74, 74, 77, 77, 78, 85, 101, 101, 114, 121, 123, 135, 144, 146, 253, 253, 283, 305, 323, 345], "ζ = 1/4*": [18, 18, 28, 62, 71, 75, 75, 79, 83, 85, 97, 100, 110, 122, 125, 132, 145, 146, 253, 253, 283, 307, 322, 348], "ζ = 1/2*": [33, 35, 49, 62, 67, 75, 78, 82, 84, 85, 91, 97, 105, 121, 125, 128, 145, 147, 253, 254, 283, 314, 322, 353], "ζ = 3/4*": [45, 48, 51, 60, 75, 78, 79, 84, 84, 84, 90, 93, 105, 116, 116, 128, 145, 148, 253, 254, 283, 322, 325, 359], "ζ = 1": [50, 50, 53, 59, 78, 78, 80, 84, 84, 84, 92, 92, 109, 111, 111, 128, 144, 149, 254, 254, 283, 326, 326, 361]}, "(ζ, ζ, 0)": {"ζ = 0": [0, 0, 0, 62, 74, 74, 77, 77, 78, 85, 101, 101, 114, 121, 123, 135, 144, 146, 253, 253, 283, 305, 323, 345], "ζ = 1/8*": [12, 13, 21, 62, 72, 74, 76, 79, 81, 85, 99, 100, 113, 120, 124, 133, 144, 146, 253, 253, 283, 305, 323, 346], "ζ = 1/4*": [23, 25, 39, 59, 69, 72, 79, 79, 84, 85, 95, 98, 113, 120, 127, 129, 145, 146, 253, 253, 283, 306, 323, 349], "ζ = 3/8*": [34, 36, 51, 53, 69, 69, 82, 84, 86, 86, 91, 95, 111, 120, 124, 129, 146, 147, 253, 253, 283, 307, 323, 353], "ζ = 1/2": [40, 40, 47, 55, 67, 70, 85, 86, 87, 87, 88, 92, 110, 120, 122, 130, 146, 147, 253, 253, 283, 308, 323, 354]}, "(0, 0, ζ)": {"ζ = 0": [0, 0, 0, 62, 74, 74, 77, 77, 77, 91, 101, 101, 114, 121, 121, 123, 144, 146, 253, 253, 305, 305, 334, 345], "ζ = 1/4*": [24, 24, 47, 65, 71, 71, 75, 75, 76, 96, 100, 101, 101, 120, 120, 133, 139, 143, 254, 254, 309, 309, 336, 338], "ζ = 1/2*": [43, 43, 60, 60, 71, 72, 73, 80, 80, 85, 103, 103, 115, 115, 117, 121, 140, 142, 256, 256, 318, 318, 320, 344], "ζ = 3/4*": [52, 52, 57, 63, 63, 63, 79, 84, 84, 96, 102, 102, 105, 110, 110, 126, 143, 145, 255, 255, 296, 324, 324, 355], "ζ = 1": [50, 50, 53, 59, 78, 78, 80, 84, 84, 84, 92, 92, 109, 111, 111, 128, 144, 149, 254, 254, 283, 326, 326, 361]}}, "density_of_states": {"bin_width_cm-1": 20, "percent_of_modes": [0, 3, 11, 16, 15, 16, 7, 7, 0, 0, 0, 0, 8, 0, 2, 6, 5, 3, 0]}, "mean_frequency_cm-1": 142, "mean_frequency_by_element_cm-1": {"K": 105, "Al": 274, "Te": 95}, "debye_temperature_of_the_mean_frequency_K": 273, "widest_gap_cm-1": 104, "branch_groups": [{"branches": 18, "range_cm-1": [0, 149], "kinetic_energy_percent": {"Te": 63, "K": 33}}, {"branches": 2, "range_cm-1": [253, 257], "kinetic_energy_percent": {"Al": 89, "Te": 11}}, {"branches": 4, "range_cm-1": [283, 361], "kinetic_energy_percent": {"Al": 89, "Te": 11}}], "zero_point_energy_meV_per_atom": 26.5, "vibrational_free_energy_meV_per_atom": {"50 K": 25, "100 K": 19, "200 K": -7, "298 K": -43, "600 K": -199, "1000 K": -464}, "vibrational_entropy_J_per_K_mol_atoms": {"50 K": 6.9, "100 K": 17.0, "200 K": 31.1, "298 K": 40.3, "600 K": 57.2, "1000 K": 69.9}, "isochoric_heat_capacity_J_per_K_mol_atoms": {"50 K": 11.2, "100 K": 17.8, "200 K": 22.3, "298 K": 23.6, "600 K": 24.6, "1000 K": 24.8}, "isochoric_specific_heat_at_298_K_J_per_g_K": 0.294, "mean_on_site_force_constant_N_per_m": {"K": 27, "Al": 129, "Te": 94}, "rms_displacement_along_one_axis_at_298_K_Å": {"K": 0.152, "Al": 0.116, "Te": 0.116}, "rms_displacement_along_one_axis_at_0_K_Å": {"K": 0.067, "Al": 0.055, "Te": 0.042}, "rms_displacement_by_axis_at_298_K_Å": {"K": {"c": 0.137, "perpendicular to c": 0.159}, "Al": {"c": 0.101, "perpendicular to c": 0.123}, "Te": {"c": 0.111, "perpendicular to c": 0.119}}}, "ground_state": {"method": "r²SCAN+rVV10", "program": "dft", "energy_above_hull_meV_per_atom": 0, "magnetic_order": "none"}, "notes_on_the_results": {"notes": ["The optical frequencies at Γ are without the shift of the longitudinal modes, which takes none above the highest.", "The zone's boundary is listed only where a wave doubles the cell. The softest mode there has 87% of its kinetic energy on Te, and moves the atoms mostly along c."]}, "run_times": {"this_property": ["r²SCAN+rVV10 single point, 20 runs: from 9 s (8 atoms, 128 k-points) to 21 s (16 atoms, 64 k-points) on 16 vCPUs (AMD EPYC), summing to 5.2 min.", "r²SCAN DFPT permittivity and Born charges with their ground state (8 atoms, 4×4×4 k-mesh, further k-points of its own for the field's response): 22 s on 4 vCPUs (Intel Xeon 6975P-C).", "phonopy, phonon spectrum and thermal properties from given force constants (8 atoms): 3 s on 4 vCPUs (Intel Xeon).", "phonopy, phonon density of states from given force constants (8 atoms): 2 s on 4 vCPUs (Intel Xeon).", "phonopy, phonon dispersion from given force constants (8 atoms): 1 s on 4 vCPUs (Intel Xeon).", "Together these used 86 vCPU-minutes."]}}